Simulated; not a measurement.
{"formula": "GaSe2", "space_group": "P-1", "property": "orbital make-up of the electronic states", "method": {"name": "r²SCAN+rVV10, with Löwdin's projections of the states", "program": "our DFT code", "known_error": "In our tests on 61 crystals, our DFT code and VASP agreed within 0.05 eV on a centre and 1 point on a share nine times in ten, but another choice of orbitals often changes a share by 10 to 60% of itself, and typically moves a centre by 0.1 eV, or by 0.3 for an early metal's d and 0.7 for a metal's p."}, "notes": ["Our DFT code projects the states on free atoms' orbitals, made orthogonal by Löwdin's method, and our own script averages over energy, so counts and shares are approximate.", "A shell's centre is the mean energy of the middle 80% of its filled states, over all its element's atoms, and its marks are the means around their 10% and 90% points. Its count includes its share of the bonds, so a formally empty shell has one too.", "Energies are from the valence-band top, and states are counted down to −17 eV. A shell may have gaps between its marks, so its centre is a mean and needn't be a level. Weight in a distant band can pull a mark far out, and the centre too.", "The shares of the highest filled and the lowest empty state are means over any states that are degenerate with them. Those within 0.3 eV can differ, since a flatter band nearby can outweigh that state.", "The rest of the states lies in shells that aren't named, such as most elements' outer s, or in no orbital, as between the atoms.", "These states are calculated without spin–orbit coupling, which would split Se 4p."], "caution": "The crystal's structure or ground state is in some doubt; see the notes after the results.", "values": {"filled_shells": {"Ga 4s": {"electrons_per_atom": 1.0, "centre_eV": -7.75, "lower_mark_eV": -14.5, "upper_mark_eV": -4.8}, "Ga 4p": {"electrons_per_atom": 1.7, "centre_eV": null, "lower_mark_eV": null, "upper_mark_eV": -2.4}, "Se 4p": {"electrons_per_atom": 4.3, "centre_eV": -3.31, "lower_mark_eV": -6.4, "upper_mark_eV": -1.0}}, "shares_within_0.3_eV_of_the_valence_band_top_percent": {"Se 4p": 95, "Ga 4p": 3, "the rest": 2}, "shares_within_0.3_eV_of_the_conduction_band_bottom_percent": {"Ga 4s": 44, "Se 4p": 32, "Ga 4p": 13, "the rest": 10}, "shares_of_the_highest_filled_state_percent": {"Se 4p": 96, "Ga 4p": 2, "Ga 4s": 1, "the rest": 1}, "shares_of_the_lowest_empty_state_percent": {"Ga 4s": 49, "Se 4p": 32, "Ga 4p": 10, "the rest": 9}}, "structure": {"cell": {"a": 3.851, "b": 5.271, "c": 7.83, "alpha": 100.43, "beta": 96.9, "gamma": 96.34}, "sites": [["Ga", "2i", 0.2134, 0.5027, 0.3329], ["Se", "2i", 0.1622, 0.6969, 0.0879], ["Se", "2i", 0.3184, 0.779, 0.6308]], "relaxed_in": "r²SCAN+rVV10", "starting_structure": "a calculated one from the Alexandria database"}, "ground_state": {"method": "r²SCAN+rVV10", "program": "our DFT code", "energy_above_hull_meV_per_atom": 89, "magnetic_order": "none"}, "notes_on_the_results": {"notes": ["Part of Ga 4p lies far down, among the s bands, which pull its lower mark down to −14.4 eV, and can pull its centre too, which comes out at −6.62 eV, so neither is given as a value.", "The remaining notes are on the crystal's structure and ground state.", "At its size, the gap in r²SCAN+rVV10 is typically 20 to 40% too narrow, by our tests, and can be under half the real one."]}, "run_times": {"this_property": ["Our DFT code, r²SCAN+rVV10 single point with density of states (6 atoms, 192 k-points, 1,320-point k-mesh for the density of states): 29 s on 16 vCPUs (AMD EPYC)."]}}